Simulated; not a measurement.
{"step": "H in the O vacancy + H on a nearby anion → the vacancy + H₂, in a cell of charge +2", "site": "a vacancy of O", "place": "6.3 Å into the amorphous InGa₃Zn₂O₈ from interface 1, amorphous InGa₃Zn₂O₈ under amorphous HfO₂", "stack": "amorphous HfO₂ on amorphous InGa₃Zn₂O₈", "series": ["the reactions of one O vacancy (at O65, a vacancy of O) in a stack of amorphous HfO₂ on amorphous InGa₃Zn₂O₈, by the reagent", "the step H in the O vacancy + H on a nearby anion → the vacancy + H₂, in a cell of charge +2, at the O vacancy of amorphous InGa₃Zn₂O₈ in a stack of amorphous HfO₂ on amorphous InGa₃Zn₂O₈, by its depth at interface 1, amorphous InGa₃Zn₂O₈ under amorphous HfO₂", "H in the O vacancy + H on a nearby anion → the vacancy + H₂, in a cell of charge +2, at the vacancy that O65 leaves in a stack of amorphous HfO₂ on amorphous InGa₃Zn₂O₈, and in stacks made from the same glass, by the channel's share of In among In and Ga"], "model": "The clean cell has 260 atoms and is 11.0 × 11.0 Å in the plane. It repeats 14 Å of amorphous InGa₃Zn₂O₈ and 12 Å of amorphous HfO₂, with no vacuum. The periodic stack has 14 Å of amorphous InGa₃Zn₂O₈ and 12 Å of amorphous HfO₂, with two abrupt interfaces and no hydrogen. Both glasses were melted and quenched together, with walls to keep their cations from mixing, on the learned potential NEP89, and then annealed on the learned potential PET-MAD, while a restraint kept the layers from polarising along the normal. This one was chosen from 8 that r²SCAN relaxed, by their energies, gaps, built-in fields and odd coordinations. It was quenched as InGaZnO₄, and Ga then replaced half of the In, evenly in depth and on the sites with fewer neighbours. r²SCAN aged it by keeping whichever of 601 local disturbances lowered it, and relaxed its atoms and its period at a fixed area. The glass rearranged on that replacement, with atoms moving by up to 2.3 Å, so a site may have other neighbours than in the InGaZnO₄ stack. It is one model of many possible local structures.", "method": "Plane-wave PAW DFT in our DFT code, with waves that fade out about a cutoff of 510 eV and end at 561, the one k-point (¼, ¼, ¼) and 0.01 eV of Gaussian smearing. A model of springs sketched routes for this step, with its possible partners and the sides from which they meet. A learned potential followed those, and proposed 3 routes. The meta-GGA r²SCAN took a single point at each one's top, and relaxed the ends of each, with all atoms free in a fixed lattice. It ran a climbing-image nudged elastic band of five inner images on 1 of them. The screened hybrid HSE06 then relaxed that route's ends and band again. The values in the double range-separated hybrid HISS are single points on HSE06's structures. A charge's periodic images are removed by this study's own solution of Komsa and Pasquarello's model for layered dielectrics. A band edge is the bulk's in the same functional, lined up by the potential in its layer. Every functional's start, top and end were solved with a search for lower electronic states. This is one step at one site of one model, and another mechanism can be lower. The energies have no vibrations, tunnelling or temperature.", "known_errors": "Against 10 measured activation energies of H₂'s reaction with dangling bonds and of the H's loss, with zero-point terms, HSE06 was 0.35 eV off on average (16% of their size). That missed our marks, but beat predicting no change between like cases. The others' mean misses were: HISS 0.36 eV (17%), r²SCAN 0.39 eV (18%). At the Si and Ge of a channel, its barriers counted from H₂ in the gas were on average 0.33 eV too low (21%), and its energies to free an H atom 0.48 eV too high (18%). Some of the measured barriers count from H₂ dissolved in the oxide, which could move that first error by 0.1 eV (6%) either way. Those are all in Si, SiGe, SiC or SiO₂, and no other material's, passivant's or step's energy was checked. In 162 cases drawn at random, a wider search from another seed found a top over 0.1 eV lower in r²SCAN for 11, by up to 1.05 eV (65% of its barrier). In 124 cases, VASP's r²SCAN barrier on the same structures differed by 0.01 eV on average (0.9%).", "notes": ["In HSE06 and r²SCAN the end's H₂ is stretched, so it is bound to the site and not free.", "In HSE06 and r²SCAN the program warned that the band's barrier is doubtful.", "In HSE06 the end lies under 0.03 eV below the top, and so is hardly a minimum.", "In HSE06 the top wasn't confirmed as a saddle point of first order.", "In r²SCAN the end reacted as it relaxed, so it was relaxed again with Ga17–H261, Ga9–H261 and In25–H261 held apart, at about a learned potential's distance. It is no minimum, and energies that count from it depend on that distance.", "In r²SCAN no point of the path is higher than its end, which stands for the top."], "conventions": "The reaction energy is the end's less the start's. Each is this route's own local minimum, with the reactants or the products side by side, and their lowest form can lie well under it. Atoms keep their numbers in the clean stack, but for added ones and the site's own H, which follow those, and z runs across the layers. Each near atom is given in one periodic image, so a bond may cross the cell's edge. An IAO charge is an atom's charge in our DFT code's intrinsic atomic orbitals. This thin cell's gap is wider than the bulk's, so it can hold a carrier on atoms that it would leave in a thick layer.", "bonds_in_HSE06": {"broken": ["Ga17–H261", "O118–H262"], "formed": ["H261–H262"]}, "barrier_eV": {"HSE06": 1.24, "HISS": 1.33, "r²SCAN": 1.16}, "reverse_barrier_eV": {"HSE06": 0.0, "HISS": 0.01, "r²SCAN": 0.0}, "reaction_energy_eV": {"HSE06": 1.24, "HISS": 1.33, "r²SCAN": 1.16}, "agreement_of_the_functionals": {"spread_of_the_barrier": "0.17 eV, or 14% of HSE06's barrier", "all_give_the_reaction_energy_one_sign": true}, "paths": {"HSE06": {"distance_along_it_angstrom": [0.0, 0.28, 0.6, 0.86, 1.17, 1.59, 1.72], "uncorrected_energy_eV": [0.0, 0.02, 0.14, 0.45, 1.13, 1.23, 1.23], "lengths_angstrom": {"Ga9–H261": [2.85, 2.91, 3.0, 3.04, 3.05, 3.02, 2.99], "Ga17–H261": [1.57, 1.57, 1.57, 1.63, 1.77, 1.95, 1.99], "In25–H261": [3.29, 3.26, 3.25, 3.22, 3.17, 3.12, 3.13], "O118–H262": [0.97, 0.97, 0.99, 1.05, 1.41, 1.87, 1.97], "H261–H262": [1.82, 1.73, 1.5, 1.24, 0.94, 0.79, 0.78]}}, "r²SCAN": {"distance_along_it_angstrom": [0.0, 0.28, 0.54, 0.85, 1.14, 1.45, 1.71], "uncorrected_energy_eV": [0.0, 0.03, 0.13, 0.52, 1.04, 1.14, 1.15], "lengths_angstrom": {"Ga9–H261": [2.84, 2.91, 2.96, 3.0, 3.0, 2.96, 2.86], "Ga17–H261": [1.56, 1.57, 1.57, 1.65, 1.77, 1.93, 2.06], "In25–H261": [3.27, 3.25, 3.24, 3.21, 3.17, 3.14, 3.11], "O118–H262": [0.97, 0.98, 0.99, 1.1, 1.45, 1.78, 1.98], "H261–H262": [1.83, 1.69, 1.51, 1.19, 0.93, 0.81, 0.78]}}}, "hydrogen's_vibrations_in_r²SCAN": {"moving_atoms_with_all_others_held": ["H261", "H262"], "harmonic_modes_per_cm": {"start": [659, 679, 769, 907, 1856, 3484], "top": [253, 383, 524, 669, 938, 3736], "end": [253, 383, 524, 669, 938, 3736]}, "zero_point_energy_to_add_eV": {"barrier": {"H": -0.115, "D": -0.081}, "reverse_barrier": {"H": 0.0, "D": 0.0}, "reaction_energy": {"H": -0.115, "D": -0.081}}}, "rates": {"about": "Estimates as (kT/h) exp(−barrier/kT), with any zero-point term above, and with no entropy or tunnelling. They are for atoms that already lie as at that end, so the supply of a reactant isn't in them. A barrier under 0.15 eV has none, nor has a path with no top between its ends, or an end that is held or that lies over a dip. The isotope ratio is from the harmonic partition functions of the modes above. An error of 0.1 eV is a factor of 18 at 125 °C, and of 6 at 400 °C.", "forward at 125 °C": {"log10_per_second": {"HSE06": -1.3, "HISS": -2.5}, "spread_in_decades": 1.2}, "forward at 400 °C": {"log10_per_second": {"HSE06": 4.7, "HISS": 4.1}, "spread_in_decades": 0.6}}, "electrons_in_HSE06": {"gap of amorphous InGa₃Zn₂O₈, eV": 2.86, "start": {"iao_charges": {"H261": -0.18, "H262": 0.39, "Ga17": 0.86, "Ga9": 1.08, "In25": 1.22, "O118": -0.76}}, "top": {"iao_charges": {"H261": -0.02, "H262": 0.14, "Ga17": 1.09, "Ga9": 1.07, "In25": 1.22, "O118": -0.91}, "localised orbitals over the valence edge of amorphous InGa₃Zn₂O₈": [{"eV": 5.07, "spin": "both", "filling": 0.0, "largest_shares": {"Ga17": 0.1, "H261": 0.07, "H262": 0.06, "O121": 0.03}}]}, "end": {"iao_charges": {"H261": 0.0, "H262": 0.13, "Ga17": 1.09, "Ga9": 1.07, "In25": 1.22, "O118": -0.91}, "localised orbitals over the valence edge of amorphous InGa₃Zn₂O₈": [{"eV": 5.09, "spin": "both", "filling": 0.0, "largest_shares": {"Ga17": 0.09, "H261": 0.07, "H262": 0.05, "O121": 0.03}}]}}, "ends_in_HSE06": {"start": [{"atom": "H261", "bonds_angstrom": {"Ga17": 1.569}}, {"atom": "H262", "bonds_angstrom": {"O118": 0.969}}, {"atom": "Ga17", "bonds_angstrom": {"H261": 1.569, "O121": 1.827, "O236": 1.833, "O122": 1.894}, "bond_angles_degrees": [97.0, 99.3, 108.4, 113.6, 116.8, 120.5]}, {"atom": "Ga9", "bonds_angstrom": {"O132": 1.802, "O250": 1.816, "O83": 1.867, "O218": 2.008}, "bond_angles_degrees": [84.4, 88.7, 99.3, 113.2, 133.8, 140.9]}, {"atom": "In25", "bonds_angstrom": {"O245": 2.017, "O66": 2.051, "O69": 2.105, "O240": 2.116, "O220": 2.478}}, {"atom": "O118", "bonds_angstrom": {"H262": 0.969, "Ga16": 1.906, "Ga6": 2.09, "Zn56": 2.112}, "bond_angles_degrees": [101.4, 104.4, 106.8, 110.7, 114.4, 117.3]}], "end": [{"atom": "H261", "bonds_angstrom": {"H262": 0.783}}, {"atom": "H262", "bonds_angstrom": {"H261": 0.783}}, {"atom": "Ga17", "bonds_angstrom": {"O121": 1.767, "O236": 1.777, "O122": 1.793}, "bond_angles_degrees": [104.8, 111.4, 125.1]}, {"atom": "Ga9", "bonds_angstrom": {"O132": 1.802, "O250": 1.82, "O83": 1.87, "O218": 1.981}, "bond_angles_degrees": [85.4, 90.2, 99.5, 111.8, 137.1, 138.1]}, {"atom": "In25", "bonds_angstrom": {"O245": 2.023, "O66": 2.057, "O69": 2.098, "O240": 2.101, "O220": 2.469}}, {"atom": "O118", "bonds_angstrom": {"Ga16": 1.803, "Ga6": 1.939, "Zn56": 1.966}, "bond_angles_degrees": [110.1, 114.6, 116.5]}]}, "near_atoms_in_HSE06_angstrom": {"start": {"H262": [-0.67, -0.37, -0.62], "H261": [0.43, 0.38, 0.61], "O118": [-1.09, -1.18, -0.96], "Ga17": [1.89, -0.18, 0.46], "O122": [1.79, -1.89, -0.33], "Ga16": [0.02, -2.64, -0.43], "O245": [0.95, 2.36, -1.35], "Zn56": [-2.9, -1.19, 0.13], "O250": [0.79, -1.47, 2.78], "Ga9": [-0.87, -0.73, 2.89], "In25": [-1.03, 2.73, -1.17], "O236": [3.07, 0.62, -0.7], "O234": [0.51, -0.37, -3.17], "O116": [-3.12, 0.73, -0.08], "Ga6": [-1.32, -0.85, -3.01], "O240": [-1.64, 1.31, -2.61], "O83": [-2.55, -0.8, 2.07], "O260": [-0.78, -3.13, 1.12], "O121": [2.95, -0.11, 1.94], "O132": [-0.83, 1.02, 3.33], "O66": [-1.8, 3.18, 0.67], "Ga5": [0.14, -3.28, 2.81], "O93": [-3.37, -0.93, -2.68], "O203": [-1.1, -2.65, -3.49], "O218": [-1.34, -2.41, 3.89], "O220": [-3.38, 3.4, -1.56], "Ga20": [-3.32, -1.83, 3.44], "O69": [-0.93, 4.63, -2.08], "Zn58": [-2.38, 1.06, 4.47], "O82": [-2.82, -0.93, 5.17]}, "top, those over 0.1 Å from the start": {"H262": [0.0, 0.0, 0.0], "H261": [0.36, 0.52, 0.48], "Ga17": [2.12, -0.33, 0.4], "Ga16": [-0.09, -2.6, -0.53], "Zn56": [-2.78, -1.18, 0.04], "O250": [0.74, -1.42, 2.68], "Ga6": [-1.26, -0.85, -2.89], "O260": [-0.79, -3.2, 1.04]}, "end, those over 0.1 Å from the start": {"H262": [0.03, 0.05, 0.06], "H261": [0.37, 0.57, 0.54], "Ga17": [2.14, -0.34, 0.4], "Ga16": [-0.09, -2.59, -0.54], "Zn56": [-2.78, -1.18, 0.04], "O250": [0.74, -1.42, 2.68], "Ga6": [-1.25, -0.85, -2.89]}}, "run_times": ["r²SCAN relaxation in our DFT code (260 atoms): 227 s on 16 vCPUs (AMD EPYC).", "r²SCAN single point with a search for lower states in our DFT code, 3 runs (260 to 261 atoms): 201 to 364 s each on 32 vCPUs (AMD EPYC).", "sketches of the reaction's routes from a model of springs: 7 s on 2 vCPUs (AMD EPYC).", "searches for saddles and their ends with a learned potential, and not DFT (261 atoms): 50 s on one shared H100.", "r²SCAN single point in our DFT code, 3 runs (261 atoms): 83 to 131 s each on 16 vCPUs (AMD EPYC).", "r²SCAN relaxation of a reaction's end in our DFT code, 7 runs (261 atoms): 152 to 549 s each on 16 vCPUs (AMD EPYC, Intel Xeon).", "r²SCAN elastic band in our DFT code (261 atoms): 582 s on 32 vCPUs (Intel Xeon).", "HSE06 relaxation in our DFT code (260 atoms): 405 s on 32 vCPUs (AMD EPYC).", "HSE06 single point with a search for lower states in our DFT code (260 atoms): 1,134 s on 32 vCPUs (AMD EPYC).", "HSE06 relaxation of a reaction's end in our DFT code, 2 runs (261 atoms): 21 to 29 s each on one H200.", "HSE06 elastic band in our DFT code (261 atoms): 86 s on one H200.", "HSE06 single point with a search for lower states in our DFT code, 3 runs (261 atoms): 64 to 78 s each on one H200.", "HISS single point with a search for lower states in our DFT code, 3 runs (261 atoms): 77 to 96 s each on one H200.", "HISS single point with a search for lower states in our DFT code (260 atoms): 1,857 s on 32 vCPUs (Intel Xeon).", "r²SCAN displacements of hydrogen in our DFT code, 2 runs (261 atoms): 685 to 806 s each on 16 vCPUs (Intel Xeon)."]}